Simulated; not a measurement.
{"formula": "La3Zn2Sb3O14", "space_group": "R-3m", "property": "Seebeck coefficient against doping and temperature", "of": {"carriers": "electrons"}, "method": {"name": "Boltzmann equation at a constant relaxation time, on r²SCAN's bands with spin–orbit coupling", "program": "The DFT code and BoltzTraP2 26.3.1", "known_error": "In our only tests with gaps over 1 eV in r²SCAN, on three oxides and TiCoSb, whose gaps reach 2.2 eV, it fell short of all 14 measured coefficients, typically by a third."}, "notes": ["BoltzTraP2 interpolated the bands from 94 k-points that symmetry leaves distinct, and misses further points near the edges by about 2 meV.", "Each mass is that of one parabolic band with as many electrons and the same conductivity or Seebeck coefficient.", "The values without an axis are for grains of all orientations side by side.", "While one sign of carrier conducts, the coefficient depends on how the relaxation time changes with energy, and not on its length. The second set of values has scattering in proportion to the density of states, which in doped crystals missed measurements by more, nearly always falling short, and sometimes had the wrong sign.", "The highest power factor is sought among the dopings of 10¹⁷ to 10²¹ per cm³ that give the coefficient the carriers' own sign, and leave the Fermi level within 0.5 eV of the gap.", "Doping only moves the Fermi level in the static crystal's bands, which is crude at 10²¹ per cm³. Phonon drag and polarons are left out, and whether the crystal can be so doped or so heated isn't calculated.", "The remaining notes are on the crystal's structure and ground state.", "The gap in r²SCAN is typically 20 to 30% too narrow, by our tests."], "caution": "Some of these results are doubtful; see the notes after them.", "structure": {"cell": {"a": 7.55, "c": 17.551}, "sites": [["La", "9d", 0.5, 0, 0.5], ["Zn", "3a", 0, 0, 0], ["Zn", "3b", 0, 0, 0.5], ["Sb", "9e", 0.5, 0, 0], ["O", "6c", 0, 0, 0.1073], ["O", "18h", 0.1296, 0.8704, 0.6871], ["O", "18h", 0.1442, 0.8558, 0.4428]], "relaxed_in": "r²SCAN", "starting_structure": "a guess, made by putting other elements into another crystal's structure, and relaxing or resizing it with learned potentials"}, "values": {"net_doping_per_cm3": [1e+18, 1e+19, 1e+20, 1e+21], "seebeck_coefficient_microvolt_per_K": {"300 K": [-370, -183, -54, null], "600 K": [-461, -267, -102, null], "900 K": [-515, -319, -142, null]}, "seebeck_coefficient_with_scattering_by_density_of_states_microvolt_per_K": {"300 K": [-320, -141, -31, null], "600 K": [-410, -218, -65, null], "900 K": [-461, -266, -95, null]}, "seebeck_coefficient_by_axis_microvolt_per_K": {"a": {"300 K": [-370, -183, -55, null], "600 K": [-462, -268, -104, null], "900 K": [-516, -320, -143, null]}, "c": {"300 K": [-369, -182, -53, null], "600 K": [-459, -265, -100, null], "900 K": [-512, -316, -138, null]}}, "conductivity_over_relaxation_time_1e18_per_ohm_m_s": {"300 K": [0.072, 0.71, 6.5, null], "600 K": [0.069, 0.68, 6.4, null], "900 K": [0.066, 0.65, 6.2, null]}, "conductivity_over_relaxation_time_by_axis_1e18_per_ohm_m_s": {"a": {"300 K": [0.074, 0.74, 6.8, null], "600 K": [0.072, 0.71, 6.7, null], "900 K": [0.069, 0.68, 6.5, null]}, "c": {"300 K": [0.067, 0.66, 6.0, null], "600 K": [0.063, 0.63, 5.8, null], "900 K": [0.06, 0.59, 5.5, null]}}, "fermi_level_above_the_conduction_band_bottom_eV": {"300 K": [-0.04, 0.03, 0.19, null], "600 K": [-0.15, -0.02, 0.18, null], "900 K": [-0.27, -0.08, 0.16, null]}, "conductivity_mass_in_electron_masses": {"300 K": [0.39, 0.4, 0.43, null], "600 K": [0.41, 0.41, 0.44, null], "900 K": [0.43, 0.43, 0.46, null]}, "seebeck_mass_in_electron_masses": {"300 K": [0.38, 0.38, 0.4, null], "600 K": [0.39, 0.39, 0.4, null], "900 K": [0.39, 0.4, 0.4, null]}, "highest_power_factor_over_relaxation_time_1e10_W_per_m_K2_s": {"300 K": 2.5, "600 K": 7.0, "900 K": 12}, "doping_at_that_power_factor_per_cm3": {"300 K": 2e+19, "600 K": 6e+19, "900 K": 1e+20}, "seebeck_coefficient_at_that_power_factor_microvolt_per_K": {"300 K": -134, "600 K": -135, "900 K": -136}, "gap_of_these_bands_eV": 2.95}, "ground_state": {"method": "r²SCAN", "program": "dft", "energy_above_hull_meV_per_atom": 0, "magnetic_order": "none"}, "notes_on_the_results": {"notes": ["The bands have a gap of 2.95 eV, against a gap of 2.95 eV without spin–orbit coupling. r²SCAN puts empty f bands too low and filled ones too high, so these results would be unreliable if the narrow f bands of La lay near a band edge, which this calculation doesn't tell.", "Within 0.3 eV of their bottom, the conduction bands have minima at Γ (one valley).", "A null Seebeck coefficient at one doping is where the Fermi level would lie over 0.5 eV beyond the gap, which wasn't calculated."]}, "run_times": {"this_property": ["r²SCAN+SOC single point with band energies, 3 runs (22 atoms, 50 k-points): from 15 s (bands at 19 k-points) to 27 s (bands at 69 k-points) on 16 vCPUs (AMD EPYC), summing to 63 s.", "BoltzTraP2, band interpolation and Boltzmann transport (22 atoms, 14 bands, 94 irreducible k-points): 4 s on 4 vCPUs (Intel Xeon).", "BoltzTraP2, band interpolation and search for valleys (22 atoms, 14 bands, 94 irreducible k-points): 2 s on 4 vCPUs (AMD EPYC).", "Together these used 17 vCPU-minutes."]}}